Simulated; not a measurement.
{"material": "Cu(001) on BaO(001) (rock salt structure)", "family": "metal films on oxides and halides", "design": {"metal": "Cu(001)", "substrate": "BaO(001)"}, "interface": "Cu(001) on BaO(001) (rock salt structure)", "metal_structure": "fcc", "model": "A clean film on a clean face, at 0 K. It is strained to a common cell with at least six of its atoms to a layer, and never to a smaller one or a multiple of that, even where the two lattices match, so it usually meets the face at many different sites. The work of adhesion is the work to part them, or twice the metal's surface energy if that is less. The contact angle follows from it by the Young–Dupré equation.", "method": "r²SCAN+rVV10 with PAW at 450 eV, in the DFT code. The learned potential PET-MAD searched for the face's reconstruction and the film's placing, and DFT relaxed the lowest that it found, with the ceramic's lower half held and the film's outer layers rigid. There is no dipole correction. Each material's crystal and surface energy, and an insulator's band edges, were calculated once beforehand, and aren't among this design's timed runs.", "check_against_measurements": {"summary": "The work of adhesion was compared with published wetting, mostly read at second hand (Harding 1970, Ogino 1973, Li 1992, Gladkikh 2015, and others). Nearly all is of liquid drops, whose works were divided by 0.78, the median ratio of the liquids' measured tensions to the calculated surface energies. On 46 pairs, changes were 0.73 J/m² off, against 0.84 for predicting none, but changes of substrate alone were no better than predicting none, and Fe, Co and Ni on silica came out about 1 J/m² too low. So the least change is supported only for a change of metal. A single contact angle, fitted to all pairs, does better, at 0.60. Pairs that reacted in the laboratory were left out, though some are allowed here, such as Ti on MgO. The angle was not scored, and the height and the barrier are unchecked. Three pairs that were found later, on Y₂O₃ and BaTiO₃, were missed by 0.4 to 0.6 J/m², and leave those figures nearly as they are. Only 16 of the listed crystals were compared, so the rest are unchecked, as are films of Sb, Bi and compounds.", "properties": {"work of adhesion": {"bar": "missed, with an error in a change of 0.73 J/m² where at most 0.45 was allowed, and 73% of signs right where 80% were needed", "least_change_taken_as_resolved": "0.8 J/m²"}}, "failed": {"a work of adhesion's change between two substrates": "an error in a change of 0.68 J/m², against a bar of 0.45 and 0.60 for predicting no change"}}, "known_limit": "The work to part is the strained film's, while the metal's surface energy is the unstrained one. The contact angle, the cap on the work of adhesion and any interface energy therefore mix the two, and may be biased where the strain changes the film's area by over 5%, as it does in this cell. The size of that bias wasn't calculated.", "caution": "Some of these results are doubtful; see the notes after them.", "work_of_adhesion_J_per_m2": 0.88, "work_to_part_J_per_m2": 0.88, "work_to_part_before_sides_relax_J_per_m2": 1.4, "work_to_part_by_PET_MAD_J_per_m2": 0.6, "given_back_as_sides_relax_J_per_m2": {"film": 0.31, "ceramic": 0.22}, "contact_angle_degrees": 124, "metal_surface_energy_J_per_m2": 2.02, "ceramic_surface_energy_mean_of_both_faces_J_per_m2": 0.56, "first_layer_above_highest_ceramic_atom_angstrom": 2.46, "first_layer_to_nearest_ceramic_atom": {"Cu–Ba": {"least_angstrom": 3.01, "mean_angstrom": 3.25, "film_atoms": 9, "film_atoms_near_the_least": 6, "near_means_within_angstrom": 0.35}, "Cu–O": {"least_angstrom": 1.98, "mean_angstrom": 3.21, "film_atoms": 9, "film_atoms_near_the_least": 2, "near_means_within_angstrom": 0.35}}, "in_the_top_angstrom_of_a_cell_of_the_bare_face": "1 Ba and 1 O", "area_angstrom2": 60.9, "film_principal_strains": [0.033, 0.033], "angle_as_laid_between_film_shortest_in_plane_bond_and_face_shortest_repeat_degrees": 0.0, "k_mesh": [3, 3, 1], "electron_barrier_with_HSE06_edges_eV": 1.25, "ceramic_HSE06_gap_on_its_mesh_eV": 3.27, "barrier_range_over_the_middle_atoms_eV": 0.78, "barrier_definition": "The bulk's HSE06 conduction edge, lined up on the electrostatic potential at the slab's middle atoms, less the slab's r²SCAN+rVV10 Fermi level. The range is the span of those atoms' line-ups. That span is between single sites of a thin, relaxed slab, and isn't the mean's error. In 173 test designs the innermost atoms alone moved the mean by at most about 0.25 eV.", "bulk_HSE06_and_r2SCAN_edges_seconds_on_16_CPUs": 16, "structure_relaxed_by_PET_MAD": {"cell_angstrom": [[7.803, 0.0, 0.0], [0.0, 7.803, 0.0], [0.0, 0.0, 24.556]], "elements": ["Ba", "Ba", "Ba", "Ba", "O", "O", "O", "O", "Ba", "Ba", "Ba", "Ba", "O", "O", "O", "O", "Ba", "Ba", "Ba", "Ba", "O", "O", "O", "O", "Cu", "Cu", "Cu", "Cu", "Cu", "Cu", "Cu", "Cu", "Cu", "Cu", "Cu", "Cu", "Cu", "Cu", "Cu", "Cu", "Cu", "Cu", "Cu", "Cu", "Cu", "Cu", "Cu", "Cu", "Cu", "Cu", "Cu", "Cu", "Cu", "Cu", "Cu", "Cu", "Cu", "Cu", "Cu", "Cu"], "positions_angstrom": [[1.949, 1.947, 5.5], [1.949, 5.848, 5.5], [5.851, 1.947, 5.5], [5.851, 5.848, 5.5], [7.777, 3.886, 5.596], [7.777, 7.787, 5.596], [3.875, 3.886, 5.596], [3.875, 7.787, 5.596], [0.0, 0.0, 8.231], [0.0, 3.902, 8.231], [3.902, 0.0, 8.231], [3.902, 3.902, 8.231], [1.951, 1.951, 8.231], [1.951, 5.852, 8.231], [5.852, 1.951, 8.231], [5.852, 5.852, 8.231], [1.87, 1.962, 11.004], [1.87, 5.864, 11.092], [5.933, 1.962, 11.002], [5.93, 5.864, 11.084], [0.016, 3.958, 10.817], [0.005, -0.022, 10.822], [3.922, 3.807, 11.328], [3.92, 0.122, 11.313], [9.158, 8.459, 13.908], [9.188, 5.895, 14.091], [9.152, 11.128, 13.906], [6.629, 8.453, 13.881], [6.604, 5.892, 14.074], [6.62, 11.131, 13.885], [11.722, 8.224, 13.285], [11.793, 5.884, 13.97], [11.738, 11.332, 13.299], [10.582, 9.795, 15.38], [10.551, 7.28, 15.534], [10.545, 4.505, 15.536], [7.88, 9.795, 15.545], [7.886, 7.234, 15.621], [7.886, 4.556, 15.622], [5.199, 9.791, 15.366], [5.235, 7.282, 15.522], [5.238, 4.504, 15.529], [9.189, 8.498, 17.275], [9.189, 5.897, 17.275], [9.189, 11.099, 17.275], [6.588, 8.498, 17.275], [6.588, 5.897, 17.275], [6.588, 11.099, 17.275], [11.79, 8.498, 17.275], [11.79, 5.897, 17.275], [11.79, 11.099, 17.275], [10.49, 9.798, 19.056], [10.49, 7.197, 19.056], [10.49, 4.596, 19.056], [7.889, 9.798, 19.056], [7.889, 7.197, 19.056], [7.889, 4.596, 19.056], [5.288, 9.798, 19.056], [5.288, 7.197, 19.056], [5.288, 4.596, 19.056]]}, "structure_relaxed_by_DFT": {"cell_angstrom": [[7.803, 0.0, 0.0], [0.0, 7.803, 0.0], [0.0, 0.0, 24.556]], "elements": ["Ba", "Ba", "Ba", "Ba", "O", "O", "O", "O", "Ba", "Ba", "Ba", "Ba", "O", "O", "O", "O", "Ba", "Ba", "Ba", "Ba", "O", "O", "O", "O", "Cu", "Cu", "Cu", "Cu", "Cu", "Cu", "Cu", "Cu", "Cu", "Cu", "Cu", "Cu", "Cu", "Cu", "Cu", "Cu", "Cu", "Cu", "Cu", "Cu", "Cu", "Cu", "Cu", "Cu", "Cu", "Cu", "Cu", "Cu", "Cu", "Cu", "Cu", "Cu", "Cu", "Cu", "Cu", "Cu"], "positions_angstrom": [[1.949, 1.947, 5.5], [1.949, 5.848, 5.5], [5.851, 1.947, 5.5], [5.851, 5.848, 5.5], [7.777, 3.886, 5.596], [7.777, 7.787, 5.596], [3.875, 3.886, 5.596], [3.875, 7.787, 5.596], [0.0, 0.0, 8.231], [0.0, 3.902, 8.231], [3.902, 0.0, 8.231], [3.902, 3.902, 8.231], [1.951, 1.951, 8.231], [1.951, 5.852, 8.231], [5.852, 1.951, 8.231], [5.852, 5.852, 8.231], [1.877, 1.959, 11.006], [1.88, 5.861, 11.089], [5.935, 1.959, 11.0], [5.926, 5.861, 11.079], [0.003, 3.961, 10.795], [0.004, -0.038, 10.79], [3.915, 3.793, 11.337], [3.914, 0.139, 11.339], [9.144, 8.461, 13.898], [9.179, 5.889, 14.061], [9.145, 11.119, 13.894], [6.627, 8.456, 13.873], [6.594, 5.89, 14.046], [6.628, 11.124, 13.867], [11.737, 8.227, 13.304], [11.788, 5.881, 13.943], [11.74, 11.332, 13.302], [10.581, 9.79, 15.353], [10.536, 7.264, 15.503], [10.535, 4.51, 15.502], [7.875, 9.792, 15.521], [7.88, 7.219, 15.586], [7.88, 4.558, 15.584], [5.196, 9.791, 15.339], [5.236, 7.27, 15.492], [5.238, 4.506, 15.492], [9.185, 8.49, 17.211], [9.185, 5.889, 17.211], [9.185, 11.091, 17.211], [6.584, 8.49, 17.211], [6.584, 5.889, 17.211], [6.584, 11.091, 17.211], [11.786, 8.49, 17.211], [11.786, 5.889, 17.211], [11.786, 11.091, 17.211], [10.486, 9.791, 18.992], [10.486, 7.19, 18.992], [10.486, 4.589, 18.992], [7.885, 9.791, 18.992], [7.885, 7.19, 18.992], [7.885, 4.589, 18.992], [5.284, 9.791, 18.992], [5.284, 7.19, 18.992], [5.284, 4.589, 18.992]]}, "notes_on_the_results": {"warnings": ["The ceramic's top, from which the height is taken, is at its highest O, and 0.38 Å above the bare face's. Of the atoms in its outer 1 Å, 2 of 4 O have risen by 0.48 Å and 2 of 4 Ba have risen by 0.12 to 0.13 Å. The rest have kept their heights within 0.1 Å."]}, "run_times": ["search of a film's placings with PET-MAD (60 atoms): 48 s on 16 vCPUs (Intel Xeon).", "r²SCAN+rVV10 relaxation of a slab, 5 runs (24 to 60 atoms): 21 to 203 s each on 16 vCPUs (AMD EPYC, Intel Xeon).", "r²SCAN+rVV10 levels of a slab (60 atoms): 31 s on 16 vCPUs (AMD EPYC)."]}